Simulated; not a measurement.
{"formula": "Ag2BeSnSe4", "space_group": "I-4", "property": "self-trapping of a carrier as a small polaron", "of": {"carrier": "hole"}, "method": {"name": "r²SCAN+rVV10 supercell at one k-point, searched from several distortions in PBEsol, with the carrier's self-interaction avoided by taking its energy from an orbital of the distorted, neutral cell and its forces from a run with a twentieth of it", "program": "VASP 6.6.1, with our DFT code for the permittivities", "known_error": "In 34 cases in oxides and halides, of which only three were free holes, it agreed with measurement on whether a carrier traps itself."}, "notes": ["A starting distortion around a single atom was calculated for Se and Ag, and for no other element.", "Only a few of the crystal's bonds and sites were distorted, so a trap elsewhere isn't ruled out.", "The values leave out spin–orbit coupling.", "The remaining notes are on the crystal's structure and ground state.", "r²SCAN+rVV10 puts Cu's and Ag's filled d levels too high, so such a compound's gap is typically 0.6 to 1.1 eV too narrow, and can close."], "structure": {"cell": {"a": 5.965, "c": 10.844}, "sites": [["Ag", "2a", 0, 0, 0], ["Ag", "2c", 0, 0.5, 0.25], ["Be", "2b", 0, 0, 0.5], ["Sn", "2d", 0, 0.5, 0.75], ["Se", "8g", 0.2159, 0.227, 0.6127]], "relaxed_in": "r²SCAN+rVV10", "starting_structure": "a calculated one from the Alexandria database"}, "values": {"trapping_energy_eV": 0.0}, "ground_state": {"method": "r²SCAN+rVV10", "program": "our DFT code", "energy_above_hull_meV_per_atom": 15, "magnetic_order": "none"}, "notes_on_the_results": {"notes": ["The supercell has 48 atoms, and its images lie 10.9 Å apart. In that cell, at one mean-value k-point, away from Γ, VASP relaxed five starting distortions with PBEsol, in which none bound the hole, and then the likeliest of them with r²SCAN+rVV10. In r²SCAN+rVV10, at that k-point, the undistorted cell's highest filled orbital is 55% on Se and 41% on Ag, counting only what lies within spheres about the atoms.", "No self-trapped hole was found. From the likeliest starting structure it spread too far to count as localised in both functionals, even when the forces that it exerts on the atoms were artificially increased. So the trapping energy is given as 0. A large polaron, wider than the cell, isn't ruled out."]}, "run_times": {"this_property": ["Our DFT code, r²SCAN single point, 2 runs (8 atoms): 10 s (4×4×4 k-mesh) and 19 s (200 k-points) on 4 vCPUs (AMD EPYC).", "Our DFT code, r²SCAN single point with band energies, 2 runs (8 atoms, 128 k-points): 15 s (bands at 3 k-points) and 32 s (bands at 97 k-points) on 4 vCPUs (AMD EPYC).", "Our DFT code, r²SCAN DFPT Γ-point phonons, permittivity and Born charges with their ground state (8 atoms, 128 k-points, 9×9×9 k-mesh for the density and further k-points of its own for the field's response): 1.9 min on 16 vCPUs (AMD EPYC).", "pydefect, finite-size charge corrections: 3 s on 4 vCPUs (AMD EPYC)."]}}